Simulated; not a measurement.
{"material": "amorphous In₅₅Zn₂₄Zr₂₁ oxide", "nominal_atomic_percent": {"In": 22.13, "O": 59.76, "Zn": 9.66, "Zr": 8.45}, "how_its_cells_were_made": "The learned potential PET-MAD-S 1.6 cooled 6 melts of about 99 atoms (starting temperature 3500 to 4100 K) at 78 to 90 K/ps, with its pressure corrected to DFT's, to 45% of their starting temperature, and then to 300 K in a few ps. VASP, in r²SCAN+rVV10 without spin, then relaxed each glass's atoms and volume at 0 K. Springs kept the hot anions from pairing. So fast a quench leaves more disorder than a real glass has, and the composition may really crystallise or unmix.", "cell": "Number 3 of 6. One cell's values scatter about the glass's.", "atoms_in_the_cell": {"In": 22, "O": 59, "Zn": 10, "Zr": 8}, "structure": {"method": "A learned potential's quench, last relaxed in r²SCAN+rVV10 by our DFT code.", "cubic_cell_side_angstrom": 10.943, "positions_angstrom": {"In": [[1.02, 9.0, 5.69], [5.95, 1.48, 10.38], [6.52, 7.81, 10.12], [0.16, 3.99, 1.08], [8.9, 9.21, 7.47], [7.86, 2.22, 7.1], [3.86, 10.09, 10.9], [1.31, 1.01, 0.59], [3.16, 6.77, 10.93], [4.49, 1.3, 2.36], [0.11, 6.41, 9.81], [4.15, 2.53, 6.46], [8.19, 6.48, 1.61], [2.98, 3.54, 10.17], [1.62, 1.35, 4.91], [10.1, 3.4, 4.54], [6.86, 9.91, 2.42], [0.65, 2.89, 7.86], [6.22, 7.36, 6.87], [0.69, 9.25, 9.27], [7.02, 4.58, 4.91], [4.4, 9.88, 5.19]], "O": [[5.48, 0.09, 3.8], [2.32, 7.83, 1.61], [9.64, 8.12, 2.46], [10.3, 7.62, 8.12], [1.12, 5.3, 2.83], [7.95, 6.05, 3.64], [6.51, 3.56, 10.06], [2.02, 7.45, 9.3], [10.36, 0.19, 0.53], [7.72, 8.69, 0.73], [6.06, 2.81, 5.83], [7.83, 4.28, 1.37], [0.51, 7.52, 4.16], [2.26, 10.27, 4.55], [7.73, 0.37, 6.12], [3.42, 2.22, 4.09], [0.48, 4.89, 7.29], [7.48, 8.8, 4.06], [8.1, 2.96, 4.19], [1.94, 7.23, 6.34], [4.54, 0.43, 6.65], [2.17, 1.78, 6.93], [8.28, 7.28, 6.4], [3.09, 5.26, 4.77], [1.54, 5.17, 10.8], [4.38, 2.52, 0.48], [9.86, 10.32, 8.92], [1.23, 3.55, 4.83], [8.22, 0.48, 3.08], [1.89, 2.81, 1.6], [0.03, 8.19, 0.08], [4.58, 8.59, 6.85], [9.9, 9.36, 5.59], [7.77, 1.09, 0.41], [6.42, 6.31, 8.62], [1.8, 9.73, 7.5], [7.31, 1.07, 8.77], [2.05, 10.65, 10.03], [9.69, 2.21, 8.19], [1.32, 2.4, 9.78], [5.5, 10.79, 1.05], [10.19, 2.86, 2.57], [8.15, 4.28, 6.77], [5.66, 5.98, 5.44], [9.39, 5.28, 9.24], [4.02, 3.59, 8.25], [9.66, 2.82, 0.02], [2.83, 10.94, 1.75], [4.3, 5.12, 10.56], [6.98, 9.02, 8.29], [10.12, 5.88, 1.0], [4.35, 4.94, 2.48], [4.51, 8.25, 10.36], [4.29, 8.39, 3.71], [10.04, 5.54, 5.2], [6.39, 6.28, 0.66], [4.62, 0.27, 9.28], [10.54, 1.39, 5.21], [6.18, 2.62, 2.33]], "Zn": [[6.75, 1.34, 4.57], [5.43, 4.74, 8.85], [8.34, 4.15, 10.31], [2.97, 0.26, 8.11], [4.4, 6.55, 4.1], [5.99, 10.67, 7.86], [2.86, 9.28, 2.8], [9.56, 9.38, 0.82], [9.17, 0.07, 4.76], [3.01, 7.99, 7.75]], "Zr": [[0.49, 7.13, 2.09], [5.73, 4.31, 1.07], [1.21, 5.73, 5.31], [9.22, 1.09, 9.9], [2.71, 4.0, 3.19], [8.32, 2.3, 1.99], [9.44, 5.73, 7.28], [8.99, 7.63, 4.4]]}}, "density": {"method": "The volume that VASP's r²SCAN+rVV10 gave after the learned potential's quench.", "known_error": "It was 4% from the measured density (root mean square) in 45 oxide glasses and dense films.", "g_per_cm3": 6.15}, "thermal_conductivity": {"method": "Calculated by the harmonic theory of Allen and Feldman, in r²SCAN+rVV10 without spin, by our plane-wave PAW DFT code. That relaxed the cell's atoms again at its volume, to 0.003 eV/Å, and found its force constants by perturbation theory, at 500 eV and Γ. They were interpolated to 4×4×4 wavevectors, with the long-ranged forces of the Born charges. A mode's diffusivity sums its couplings to the others by the heat flux, and we gave that sum's delta function a Gaussian's standard deviation of 0.98 meV, which is four spacings of the lower half of the modes. The modes have Bose–Einstein statistics, and the structure is frozen at every temperature. Anharmonicity, the long free paths of sound waves, any electrons' heat and a film's interfaces are left out.", "known_error": "It usually reads low, and it failed its check on films. For about 55 bulk oxide glasses at room temperature, it gave a median 0.8 of the measured value, and 0.65 to 1.1 for eight in ten. About a quarter of those were measured as diffusivities, which we multiplied by our own heat capacities. For 19 oxide and nitride films the median was 0.8 too, but that range was 0.5 to 1.6, and it predicted the changes between one laboratory's films no better than assuming none. In–Zn and In–Ga–Zn oxides read 0.45 to 0.75, and no oxide of Hf or Zr could be checked. Other temperatures are nearly unchecked, and the cold values can be much lower still, as Si₃N₄'s was at 100 K.", "at_300_k_w_per_m_k": 0.829, "along_x_y_and_z_at_300_k_w_per_m_k": [0.897, 0.798, 0.791], "by_temperature_w_per_m_k": {"100 K": 0.457, "150 K": 0.605, "200 K": 0.708, "250 K": 0.78, "300 K": 0.829, "400 K": 0.889, "500 K": 0.921, "600 K": 0.94}}, "dielectric_response": {"method": "Perturbation theory in r²SCAN+rVV10 by our DFT code, on a shifted 2×2×2 mesh, with the ions' part from the harmonic modes at Γ. One soft mode can dominate that part in a cell.", "known_error": "These weren't themselves checked against measurements. In 356 oxide cells both constants were a median 2% above those of a method in VASP, whose static constant erred by about 25% against measured oxides. That one was 1.6 to 1.8 times too high for five of nine films with much La or Zr, and only 0.4 to 0.6 of the four highest measured constants, those of Nb₂O₅, SrTa₂O₆, LaLuO₃ and a bismuth borate.", "electronic_dielectric_constant": 4.39, "static_dielectric_constant": 16.9, "mean_born_charges_e": {"In": 3.24, "O": -2.24, "Zn": 2.18, "Zr": 4.91}}, "run_times": ["r²SCAN+rVV10 relaxation, perturbation theory with a field and Allen–Feldman sums in our DFT code (99 atoms): 623 s on 16 vCPUs (AMD EPYC)."]}